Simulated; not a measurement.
{"formula": "CuCrRhSe4", "space_group": "Imma", "property": "orbital make-up of the electronic states", "method": {"name": "r²SCAN, with Löwdin's projections of the states", "program": "our DFT code", "known_error": "In our tests on 61 crystals, our DFT code and VASP agreed within 0.05 eV on a centre and 1 point on a share nine times in ten, but another choice of orbitals often changes a share by 10 to 60% of itself, and typically moves a centre by 0.1 eV, or by 0.3 for an early metal's d and 0.7 for a metal's p."}, "notes": ["Our DFT code projects the states on free atoms' orbitals, made orthogonal by Löwdin's method, and our own script averages over energy, so counts and shares are approximate.", "A shell's centre is the mean energy of the middle 80% of its filled states, over all its element's atoms, and its marks are the means around their 10% and 90% points. Its count includes its share of the bonds, so a formally empty shell has one too.", "Energies are from the Fermi level, and states are counted down to −12 eV, or −17 for Cr 3d and Se 4p. A shell may have gaps between its marks, so its centre is a mean and needn't be a level. Weight in a distant band can pull a mark far out, and the centre too.", "Densities of states are of both spins, and are converged to about 5%, except beside narrow peaks and in dips. Those at the Fermi level are averaged over about 0.1 eV, so beside a steep edge they take in its tail.", "The rest of the states lies in shells that aren't named, such as most elements' outer s, or in no orbital, as between the atoms. Most metals' empty p shells aren't projected on, so their neighbours' counts and shares take in part of that weight.", "These states are calculated without spin–orbit coupling, which would split Se 4p.", "The remaining notes are on the crystal's structure and ground state.", "Without a U, r²SCAN can turn an insulating sulfide or selenide with moments into a metal, as r²SCAN did GaV₄S₈ in our tests, though most such metals had no gap in HSE06 either.", "r²SCAN can give a metal moments that are too large, or that the real one lacks, and can choose the wrong order."], "values": {"filled_shells": {"Cu 3d": {"electrons_per_atom": 9.6, "centre_eV": -2.42, "lower_mark_eV": -3.9, "upper_mark_eV": -1.2}, "Cr 3d": {"electrons_per_atom": 4.8, "centre_eV": -2.19, "lower_mark_eV": -5.0, "upper_mark_eV": -0.9}, "Rh 4d": {"electrons_per_atom": 7.9, "centre_eV": -2.56, "lower_mark_eV": -4.9, "upper_mark_eV": -0.8}, "Se 4p": {"electrons_per_atom": 4.5, "centre_eV": -3.37, "lower_mark_eV": -5.4, "upper_mark_eV": -0.9}}, "states_at_the_fermi_level_per_eV_per_atom": 0.42, "mean_states_per_eV_per_atom_in_ranges_from_the_fermi_level": {"−1.5 to 0 eV": 0.9, "−0.3 to 0 eV": 0.46, "0 to 0.3 eV": 0.38, "0 to 1.5 eV": 0.21}, "shares_at_the_fermi_level_percent": {"Se 4p": 63, "Rh 4d": 16, "Cu 3d": 12, "Cr 3d": 6, "the rest": 3}, "states_at_the_fermi_level_per_eV_per_atom_of_its_element": {"Cu 3d": 0.35, "Cr 3d": 0.19, "Rh 4d": 0.47, "Se 4p": 0.47}}, "structure": {"cell": {"a": 7.188, "b": 7.431, "c": 10.303}, "sites": [["Cu", "4e", 0, 0.25, 0.6294], ["Cr", "4c", 0.25, 0.25, 0.25], ["Rh", "4a", 0, 0, 0], ["Se", "8h", 0, 0.0143, 0.2424], ["Se", "8i", 0.2324, 0.25, 0.0059]], "relaxed_in": "r²SCAN", "starting_structure": "a calculated one from the Materials Project"}, "ground_state": {"method": "r²SCAN", "program": "our DFT code", "energy_above_hull_meV_per_atom": 7, "magnetic_order": "ferromagnetic"}, "notes_on_the_results": {"notes": ["Within 1.5 eV of the Fermi level the density of states, per eV and atom and averaged over about 0.1 eV, is highest (1.73) at −1.35 eV. It stays above half of that from −2.73 to −0.93 eV, which reaches beyond those 1.5 eV. Unaveraged, it is under 0.002, as in a gap or a very light band, from about +0.58 to +0.83 eV."]}, "run_times": {"this_property": ["Our DFT code, r²SCAN single point with density of states (14 atoms, 6×6×6 k-mesh, 11×11×11 k-mesh for the density of states, spin-polarised): 1.8 min on 16 vCPUs (AMD EPYC)."]}}